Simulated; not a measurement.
{"formula": "Ca6Mg5Al2Si11O36", "space_group": "P1", "property": "relaxed structure and formation energy", "method": {"name": "r²SCAN", "program": "dft", "known_error": "On oxides and halides in our tests, it missed measured formation enthalpies by 0.07 eV per atom and volumes by 1% on average. Its competing phases and elements may have used any of our builds. Put on one zero, their energies agreed within 0.13 meV per atom in nine of ten, but about one magnetic run in fifty ended in another state."}, "notes": ["A learned potential took the relaxation's first steps, and DFT finished it. No distortion of lower symmetry was looked for, except any that an order of spins or orbitals brings, so the crystal may be unstable against one.", "The hull is built from a list of measured and predicted phases of these elements, in the same method. Most of those were relaxed by a learned potential and then loosely by DFT, which in a few left the potential's cell as it was.", "A label such as Ca1 counts that element's sites, in the structure's order.", "Our list of phases has no other structure of this formula, so none was compared.", "The relaxed crystal is itself among the listed phases, one from the Materials Project.", "The gap in r²SCAN is typically 20 to 30% too narrow, by our tests."], "caution": "Some of these results are doubtful; see the notes after them.", "values": {"formation_energy_eV_per_atom": -3.208, "energy_above_hull_meV_per_atom": 5, "cohesive_energy_eV_per_atom": 6.24, "band_gap_eV": 5.84, "density_g_per_cm3": 3.3, "volume_Å3_per_atom": 10.89, "magnetic_order": "none", "dimensions_of_bonding": 3, "is_polar": true, "nearest_neighbours_Å": {"Si–O": 1.59, "Al–O": 1.74, "Mg–O": 2.04, "Ca–O": 2.31}, "neighbours": {"Ca1, Ca2, Ca3, Ca4, Ca5 and Ca6": "8 O at 2.31 to 2.79 Å", "Mg1, Mg2, Mg3, Mg4 and Mg5": "6 O at 2.04 to 2.15 Å [MgO₆ octahedron, angles 78 to 97°]", "Al1": "6 O at 1.85 to 2.07 Å [AlO₆ octahedron, uneven bonds, angles 83 to 94°]", "Al2": "4 O at 1.74 to 1.80 Å [AlO₄ tetrahedron, angles 101 to 125°]", "Si1, Si2, Si3, Si4, Si5, Si6, Si7, Si8, Si9, Si10 and Si11": "4 O at 1.59 to 1.69 Å [SiO₄ tetrahedron, angles 103 to 120°]", "O1, O2, O7, O9, O10, O11, O17 and O18": "1 Si at 1.60 to 1.61 Å, 2 Mg at 2.05 to 2.12 Å and 1 Ca at 2.34 to 2.37 Å", "O3, O8 and O12": "1 Si at 1.61 to 1.63 Å, 1 Al at 1.93 to 2.07 Å, 1 Mg at 2.08 to 2.15 Å and 1 Ca at 2.36 to 2.40 Å", "O4, O5, O13, O14, O15, O25, O26, O27, O28 and O29": "1 Si at 1.59 to 1.60 Å, 1 Mg at 2.04 to 2.06 Å and 1 Ca at 2.31 to 2.40 Å", "O6": "1 Si at 1.61 Å, 1 Al at 1.97 Å (Si–O–Al 147°) and 1 Ca at 2.39 Å", "O16": "2 Al at 1.75 and 1.90 Å, 1 Mg at 2.04 Å and 1 Ca at 2.39 Å", "O19, O20, O22, O23, O30, O31, O32, O34, O35 and O36": "2 Si at 1.65 to 1.69 Å (134 to 140° apart) and 2 Ca at 2.48 to 2.79 Å", "O21 and O24": "1 Si at 1.63 to 1.65 Å, 1 Al at 1.78 to 1.80 Å (Si–O–Al 132 to 133°) and 2 Ca at 2.45 to 2.71 Å", "O33": "2 Al at 1.74 and 1.85 Å (146° apart) and 1 Ca at 2.31 Å"}, "shortest_distances_of_other_pairs_Å": {"Mg–Al": 3.04, "Ca–Si": 3.05, "Ca–Al": 3.07, "Mg–Mg": 3.09, "Si–Si": 3.09, "Al–Si": 3.13, "Mg–Si": 3.19, "Ca–Mg": 3.21, "Al–Al": 3.28}, "lowest_mixture_of_other_formulas": [{"formula": "CaMgSi2O6", "space_group": "C2/c", "share_of_atoms": 0.833, "formation_energy_eV_per_atom": -3.194, "structure_is_from": "the Materials Project"}, {"formula": "Ca3Al2Si3O12", "space_group": "Ia-3d", "share_of_atoms": 0.111, "formation_energy_eV_per_atom": -3.313, "structure_is_from": "the Materials Project"}, {"formula": "Al2O3", "space_group": "R-3c", "share_of_atoms": 0.056, "formation_energy_eV_per_atom": -3.308, "structure_is_from": "the Materials Project"}], "energy_above_that_mixture_meV_per_atom": 5}, "structure": {"cell": {"a": 6.576, "b": 6.573, "c": 15.815, "alpha": 78.02, "beta": 78.24, "gamma": 84.58}, "sites": [["Ca", "1a", 0, 0, 0], ["Ca", "1a", 0.0065, 0.997, 0.6689], ["Ca", "1a", 0.6032, 0.3919, 0.5008], ["Ca", "1a", 0.6076, 0.39, 0.8351], ["Ca", "1a", 0.6089, 0.4003, 0.1651], ["Ca", "1a", 1.0034, 0.9996, 0.3335], ["Mg", "1a", 0.2135, 0.7877, 0.5003], ["Mg", "1a", 0.2137, 0.7908, 0.1664], ["Mg", "1a", 0.3958, 0.6062, 0.3334], ["Mg", "1a", 0.3984, 0.61, 0.9982], ["Mg", "1a", 0.3992, 0.6022, 0.6668], ["Al", "1a", 0.2228, 0.7878, 0.8329], ["Al", "1a", 0.6969, 0.8846, 0.8427], ["Si", "1a", 0.1117, 0.3157, 0.4943], ["Si", "1a", 0.1134, 0.3211, 0.1601], ["Si", "1a", 0.1172, 0.3125, 0.826], ["Si", "1a", 0.4985, 0.0779, 0.3399], ["Si", "1a", 0.4992, 0.0807, 0.0081], ["Si", "1a", 0.5047, 0.0759, 0.6759], ["Si", "1a", 0.684, 0.8888, 0.5067], ["Si", "1a", 0.6845, 0.8933, 0.1742], ["Si", "1a", 0.9245, 0.5046, 0.3275], ["Si", "1a", 0.927, 0.503, 0.6606], ["Si", "1a", 0.931, 0.5064, 0.9903], ["O", "1a", 0.1007, 0.671, 0.2974], ["O", "1a", 0.1042, 0.6686, 0.6311], ["O", "1a", 0.1081, 0.6751, 0.9569], ["O", "1a", 0.1911, 0.0862, 0.1901], ["O", "1a", 0.1955, 0.0828, 0.5248], ["O", "1a", 0.2011, 0.0752, 0.8541], ["O", "1a", 0.277, 0.4931, 0.464], ["O", "1a", 0.2771, 0.4969, 0.7992], ["O", "1a", 0.2797, 0.4974, 0.1301], ["O", "1a", 0.3325, 0.9013, 0.3694], ["O", "1a", 0.333, 0.9025, 0.0365], ["O", "1a", 0.3383, 0.8936, 0.7108], ["O", "1a", 0.4084, 0.312, 0.9775], ["O", "1a", 0.409, 0.3052, 0.6452], ["O", "1a", 0.417, 0.3111, 0.3082], ["O", "1a", 0.4866, 0.725, 0.8668], ["O", "1a", 0.5083, 0.7217, 0.5367], ["O", "1a", 0.5086, 0.7265, 0.2029], ["O", "1a", 0.6311, 0.0761, 0.0891], ["O", "1a", 0.6362, 0.0666, 0.4184], ["O", "1a", 0.6547, 0.0721, 0.7466], ["O", "1a", 0.6686, 0.0286, 0.5843], ["O", "1a", 0.6784, 0.0279, 0.2531], ["O", "1a", 0.683, 0.0357, 0.9249], ["O", "1a", 0.6911, 0.5853, 0.358], ["O", "1a", 0.6941, 0.5846, 0.6916], ["O", "1a", 0.6975, 0.5906, 0.017], ["O", "1a", 0.9162, 0.809, 0.1414], ["O", "1a", 0.9176, 0.8077, 0.4767], ["O", "1a", 0.9367, 0.3675, 0.2486], ["O", "1a", 0.9363, 0.3642, 0.5825], ["O", "1a", 0.9474, 0.3571, 0.9158], ["O", "1a", 0.9552, 0.8034, 0.8108], ["O", "1a", 0.9728, 0.3268, 0.4158], ["O", "1a", 0.9738, 0.3387, 0.0814], ["O", "1a", 0.9772, 0.3268, 0.749]], "relaxed_in": "r²SCAN", "before_relaxation": {"source": "a calculated one from the Materials Project", "space_group": "P1", "cell": {"a": 6.651, "b": 6.655, "c": 15.971, "alpha": 78.01, "beta": 78.21, "gamma": 84.43}, "sites": [["Ca", "1a", 0, 0, 0], ["Ca", "1a", 0.0008, 0.9974, 0.6683], ["Ca", "1a", 0.5967, 0.3935, 0.5002], ["Ca", "1a", 0.6004, 0.3894, 0.8349], ["Ca", "1a", 0.6027, 0.3981, 0.1648], ["Ca", "1a", 0.9982, 0.9966, 0.3329], ["Mg", "1a", 0.2063, 0.7889, 0.4997], ["Mg", "1a", 0.2082, 0.7869, 0.1664], ["Mg", "1a", 0.3916, 0.6041, 0.3328], ["Mg", "1a", 0.3918, 0.6039, 0.9979], ["Mg", "1a", 0.3933, 0.601, 0.6662], ["Al", "1a", 0.2143, 0.7876, 0.8321], ["Al", "1a", 0.6895, 0.8831, 0.8412], ["Si", "1a", 0.1064, 0.316, 0.494], ["Si", "1a", 0.1079, 0.3176, 0.1601], ["Si", "1a", 0.1113, 0.3116, 0.8255], ["Si", "1a", 0.4923, 0.0765, 0.3387], ["Si", "1a", 0.4943, 0.0755, 0.0071], ["Si", "1a", 0.4977, 0.076, 0.675], ["Si", "1a", 0.6775, 0.8891, 0.5056], ["Si", "1a", 0.6795, 0.8902, 0.1733], ["Si", "1a", 0.9194, 0.5032, 0.3273], ["Si", "1a", 0.921, 0.5039, 0.6602], ["Si", "1a", 0.9244, 0.5042, 0.9902], ["O", "1a", 0.0953, 0.6686, 0.297], ["O", "1a", 0.097, 0.669, 0.6303], ["O", "1a", 0.0999, 0.6735, 0.9564], ["O", "1a", 0.1822, 0.0821, 0.1904], ["O", "1a", 0.1878, 0.0826, 0.5251], ["O", "1a", 0.192, 0.0736, 0.8538], ["O", "1a", 0.2713, 0.4929, 0.4631], ["O", "1a", 0.2709, 0.4955, 0.7985], ["O", "1a", 0.2743, 0.4927, 0.1299], ["O", "1a", 0.3268, 0.9004, 0.3687], ["O", "1a", 0.3297, 0.8963, 0.0368], ["O", "1a", 0.332, 0.8933, 0.7101], ["O", "1a", 0.4002, 0.3058, 0.9767], ["O", "1a", 0.4031, 0.3051, 0.643], ["O", "1a", 0.413, 0.31, 0.3066], ["O", "1a", 0.4789, 0.7241, 0.8662], ["O", "1a", 0.5025, 0.7226, 0.5361], ["O", "1a", 0.5043, 0.7236, 0.2025], ["O", "1a", 0.626, 0.0726, 0.088], ["O", "1a", 0.6297, 0.0666, 0.4172], ["O", "1a", 0.6467, 0.0722, 0.7457], ["O", "1a", 0.6623, 0.029, 0.5832], ["O", "1a", 0.6726, 0.026, 0.2519], ["O", "1a", 0.6772, 0.0325, 0.9237], ["O", "1a", 0.6856, 0.5825, 0.3582], ["O", "1a", 0.687, 0.5819, 0.692], ["O", "1a", 0.689, 0.5819, 0.0178], ["O", "1a", 0.9121, 0.8081, 0.1401], ["O", "1a", 0.9117, 0.8104, 0.4751], ["O", "1a", 0.9313, 0.3655, 0.2486], ["O", "1a", 0.9305, 0.3656, 0.5821], ["O", "1a", 0.9417, 0.3554, 0.9155], ["O", "1a", 0.9488, 0.8051, 0.8089], ["O", "1a", 0.9674, 0.3259, 0.4158], ["O", "1a", 0.9686, 0.3362, 0.0812], ["O", "1a", 0.9718, 0.3272, 0.7485]]}}, "notes_on_the_results": {"notes": ["Through its 8 O, each Ca shares edges with 2 Ca, 2 to 3 Mg, 0 to 2 Al and 3 to 4 Si, and corners with 0 to 1 Al and 3 to 4 Si. Through their 6 O, Mg1 to Mg3 each share edges with 3 Ca and 2 Mg, and corners with 6 Si. Through its 6 O, Mg4 shares edges with 3 Ca, 1 Mg and 1 Al, and corners with 1 Al and 5 Si. Through its 6 O, Mg5 shares edges with 3 Ca, 1 Mg and 1 Al, and corners with 6 Si. Through its 6 O, Al1 shares edges with 3 Ca and 2 Mg, and corners with 2 Al (Al–O–Al 128 to 146°) and 4 Si. Through its 4 O, Al2 shares edges with 2 Ca, and corners with 2 Ca, 1 Mg, 2 Al (Al–O–Al 128 to 146°) and 2 Si. Through its 4 O, each Si shares edges with 2 Ca, and corners with 2 Ca, 1 to 3 Mg, 0 to 2 Al and 1 to 2 Si (Si–O–Si 134 to 140°).", "The formation energy is relative to fcc Ca, hcp Mg, fcc Al, diamond Si and O₂ molecules.", "No moments survive from a start with parallel spins.", "Whether the band gap is direct is left open, since the calculated cell is nearly 3 copies of a smaller one, whose bands it folds together."]}, "run_times": {"relaxation_and_ground_state": ["The learned potential PET-MAD, first guess at the structure, which DFT may not use (60 atoms): 39 s on 4 vCPUs (AMD EPYC).", "r²SCAN single point, 2 runs (60 atoms): 35 s (18 k-points, spin-polarised) and 48 s (60 k-points) on 16 vCPUs (AMD EPYC).", "r²SCAN relaxation (60 atoms, 18 k-points, 5 steps): 30 s on 16 vCPUs (AMD EPYC).", "r²SCAN single point with band energies, 2 runs (60 atoms, 18 k-points): 33 s (bands at 8 k-points) and 93 s (bands at 81 k-points) on 16 vCPUs (AMD EPYC).", "Together these used 66 vCPU-minutes."]}}